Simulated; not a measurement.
{"formula": "InAlP2S8", "space_group": "P222", "property": "refractive index and optical absorption", "method": {"name": "r²SCAN+rVV10 by independent particles, moved to HSE06's gap, without excitons, local fields, phonons or spin–orbit coupling", "program": "dft", "known_error": "In our tests on 54 crystals with direct gaps over 1.2 eV, it missed the refractive index measured below the gap by 3% on average, while Abbe numbers were about a quarter too high, and absorption near the edge was often only half the measured."}, "notes": ["Local fields would lower the index and the absorption most for light polarised perpendicular to its chains.", "The onsets share the error of HSE06's gap. In our tests on 150 semiconductors to which it gave 1 to 4 eV, HSE06 missed the measured gap by 0.3 eV on average, and was up to about 1 eV too narrow in ionic ones.", "Coordinates of k are in the reciprocal axes of the conventional cell.", "The remaining notes are on the crystal's structure and ground state.", "The gap in r²SCAN+rVV10 is typically 20 to 30% too narrow, by our tests."], "structure": {"cell": {"a": 5.658, "b": 6.095, "c": 9.413}, "sites": [["In", "1a", 0, 0, 0], ["Al", "1g", 0, 0.5, 0.5], ["P", "1c", 0, 0.5, 0], ["P", "1h", 0.5, 0.5, 0.5], ["S", "4u", 0.2125, 0.2977, 0.122], ["S", "4u", 0.276, 0.3012, 0.6146]], "relaxed_in": "r²SCAN+rVV10", "starting_structure": "a calculated one, made by putting other elements into a structure from the Materials Project or the Crystallography Open Database and relaxing it with the learned potential PET-OMat"}, "values": {"refractive_index_at_long_wavelengths": 2.07, "electronic_permittivity": 4.3, "refractive_index_at_589_nm": 2.15, "refractive_index_at_589_nm_by_polarisation": {"along a": 2.15, "along b": 2.21, "along c": 2.07}, "birefringence_at_long_wavelengths": 0.129, "birefringence_at_589_nm": 0.137, "abbe_number": 21, "onset_of_direct_absorption_at_1_per_μm_eV": 3.67, "onset_above_band_gap_eV": 0.06, "onset_of_direct_absorption_at_10_per_μm_eV": 4.32, "direct_absorption_at_589_nm_per_μm": 0, "efficiency_of_an_ideal_solar_cell_0.5_μm_thick_by_direct_absorption_percent": 0.6}, "ground_state": {"method": "r²SCAN+rVV10", "program": "dft", "energy_above_hull_meV_per_atom": 67, "magnetic_order": "none"}, "notes_on_the_results": {"notes": ["Every transition is moved up by 0.79 eV, which makes the least direct gap 3.61 eV, as in HSE06. That is also its band gap.", "The transition across r²SCAN+rVV10's least direct gap, at the zone-boundary point k = (0, 0.5, 0), is weak: its Kane energy 2|p|²/m is 0.32 eV, as a mean over polarisations (0.00 along a, 0.00 along b and 0.95 along c). The first transition at that point whose mean Kane energy is 1 eV or more lies 1.84 eV higher.", "Some polarisation reaches 1 per μm at 3.62 eV, and at 3.87 eV all of them do, a spread of 0.25 eV. By axis, it is first reached at 3.87 eV along a, 3.80 eV along b and 3.62 eV along c.", "Up to 11 eV, the mean ε₂, smoothed, has peaks of 6.8 at 6.7 eV and 7.8 at 9.1 eV."]}, "run_times": {"this_property": ["HSE06 single point with band energies (12 atoms, 32 k-points, bands at 1 k-point): 17 s on 16 vCPUs (AMD EPYC).", "r²SCAN+rVV10 single point with independent-particle optics, 2 runs (12 atoms, 75 k-points): 29 s (1 k-point for the optics, 26 empty bands) and 2.7 min (59 empty bands) on 4 vCPUs (AMD EPYC).", "Together these used 17 vCPU-minutes."]}}